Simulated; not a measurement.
{"formula": "Zr3TiN4", "space_group": "Pm-3m", "property": "pair of antisites", "of": {"defect": "Ti and Zr on each other's sites", "charge": 0}, "method": {"name": "r²SCAN supercell, relaxed in a fixed cell", "program": "dft", "known_error": "It wasn't checked against measurement; in seven tests a larger cell changed it by up to 0.34 eV, and may change it by more where the two atoms aren't neighbours or leave their sites."}, "notes": ["Two nearby atoms of unlike elements, from among Ti and Zr, were exchanged in an antiferromagnetic supercell of 96 atoms that repeats every 10.1 Å, and all atoms were relaxed in the fixed cell."], "caution": "Some of these results are doubtful; see the notes after them.", "structure": {"cell": {"a": 4.517}, "sites": [["Zr", "3c", 0, 0.5, 0.5], ["Ti", "1a", 0, 0, 0], ["N", "1b", 0.5, 0.5, 0.5], ["N", "3d", 0.5, 0, 0]], "relaxed_in": "r²SCAN", "starting_structure": "an ordered model of a disordered alloy, made by putting other elements into a structure from the Materials Project or the Crystallography Open Database and relaxing it with the learned potential PET-OMat"}, "values": {"energy_to_exchange_two_nearby_atoms_eV": -0.2}, "ground_state": {"method": "r²SCAN", "program": "dft", "energy_above_hull_meV_per_atom": 63, "magnetic_order": "antiferromagnetic", "kind_of_order_is_decided_in_this_method": false}, "notes_on_the_results": {"notes": ["The cheapest pair is Ti–Zr (3.19 Å), whose exchange takes −0.20 eV. Since that is below zero, the crystal is lower with some atoms exchanged than in this order.", "The mean distance to the atoms that were nearest to each site goes from 2.26 to 2.30 Å with Zr on Ti's site (6 N) and from 2.26 to 2.21 Å with Ti on Zr's site (6 N).", "A learned potential (PET-OMat) gave DFT its first guesses, and found no other low minimum by pushing the atoms around this pair, leaving aside any in which it goes back. Also relaxed: another Ti–Zr (3.19 Å), at the same energy.", "The remaining notes are on the crystal's structure and ground state.", "The magnetic order is undecided, since the lowest states are too close to rank with confidence. Only some starts reach its moments, and DFT often gives such a metal moments that the real one lacks, so this one's may not be real."]}, "run_times": {"this_property": ["The learned potential PET-OMat, relaxations of a supercell with an antisite pair (96 atoms, 2 defect positions): 28 s on 16 vCPUs (AMD EPYC).", "r²SCAN relaxation in a fixed cell, 3 runs (96 atoms, 18 k-points, spin-polarised, 4 steps): 2.9 to 8.3 min each on 16 vCPUs (AMD EPYC), summing to 16 min.", "r²SCAN single point, 10 runs (spin-polarised): from 20 s (16 atoms, 108 k-points) to 5.9 min (96 atoms, 18 k-points) on 16 vCPUs (AMD EPYC), summing to 37 min.", "r²SCAN single point, 2 runs (96 atoms, 144 k-points, spin-polarised): 14 to 17 min each on 32 vCPUs (AMD EPYC).", "Together these used 31 vCPU-hours.", "Its runs, timed or not, include those on the perfect crystal."]}}